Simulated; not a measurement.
{"formula": "Ba3SrSn4O12", "space_group": "Pmmm", "property": "relaxed structure and formation energy", "method": {"name": "r²SCAN", "program": "dft", "known_error": "On oxides and halides in our tests, it missed measured formation enthalpies by 0.07 eV per atom and volumes by 1% on average. Its competing phases and elements may have used any of our builds. Put on one zero, their energies agreed within 0.13 meV per atom in nine of ten, but about one magnetic run in fifty ended in another state."}, "notes": ["The values with spin–orbit coupling rest on a further run, with no atom moved. All the others leave it out.", "The hull is built from a list of measured and predicted phases of these elements, in the same method. Most of those were relaxed by a learned potential and then loosely by DFT, which in a few left the potential's cell as it was.", "A label such as Ba1 counts that element's sites, in the structure's order.", "The formation energy is relative to bcc Ba, fcc Sr (ferromagnetic in r²SCAN, unlike the real metal; the moments lower that metal by about 8 meV per Sr atom), grey Sn and O₂ molecules.", "Our list of phases has no other structure of this formula, so none was compared.", "The relaxed crystal is itself among the listed phases, one from the Materials Project.", "The gap of an oxide of Zn, Cd, In or tetravalent Sn in r²SCAN is often half the real one."], "caution": "Some of these results are doubtful; see the notes after them.", "values": {"formation_energy_eV_per_atom": -2.458, "energy_above_hull_meV_per_atom": 10, "cohesive_energy_eV_per_atom": 5.21, "band_gap_eV": 1.7, "density_g_per_cm3": 6.96, "volume_Å3_per_atom": 13.92, "magnetic_order": "none", "formation_energy_with_spin_orbit_eV_per_atom": -2.453, "band_gap_with_spin_orbit_eV": 1.71, "dimensions_of_bonding": 3, "is_polar": false, "nearest_neighbours_Å": {"Sn–O": 2.05, "Sr–O": 2.85, "Ba–O": 2.89}, "neighbours": {"Ba1 and Ba2": "12 O at 2.89 to 2.97 Å [BaO₁₂ cuboctahedron]", "Sr": "12 O (2 at 2.85, 8 at 2.88 and 2 at 2.91 Å) [SrO₁₂ cuboctahedron]", "Sn1, Sn2 and Sn3": "6 O at 2.05 to 2.07 Å [SnO₆ octahedron]", "O1 and O5": "2 Sn at 2.06 to 2.07 Å (180° apart) and 4 Ba at 2.91 to 2.93 Å", "O2 and O4": "2 Sn at 2.05 to 2.06 Å (178 to 180° apart), 2 Ba at 2.89 to 2.93 Å and 2 Sr at 2.88 to 2.91 Å", "O3": "2 Sn at 2.06 Å (178° apart), 1 Sr at 2.85 Å and 3 Ba (2 at 2.91 and 1 at 2.97 Å)"}, "shortest_distances_of_other_pairs_Å": {"Sr–Sn": 3.54, "Ba–Sn": 3.54}, "lowest_mixture_of_other_formulas": [{"formula": "BaSnO3", "space_group": "Pm-3m", "share_of_atoms": 0.75, "formation_energy_eV_per_atom": -2.463, "structure_is_from": "the Materials Project"}, {"formula": "SrSnO3", "space_group": "Pnma", "share_of_atoms": 0.25, "formation_energy_eV_per_atom": -2.482, "structure_is_from": "the Materials Project"}], "energy_above_that_mixture_meV_per_atom": 10}, "structure": {"cell": {"a": 4.112, "b": 5.82, "c": 11.631}, "sites": [["Ba", "1a", 0, 0, 0], ["Ba", "2r", 0, 0.5, 0.2518], ["Sr", "1c", 0, 0, 0.5], ["Sn", "1f", 0.5, 0.5, 0], ["Sn", "1h", 0.5, 0.5, 0.5], ["Sn", "2s", 0.5, 0, 0.2521], ["O", "1e", 0, 0.5, 0], ["O", "1g", 0, 0.5, 0.5], ["O", "2q", 0, 0, 0.2552], ["O", "4v", 0.5, 0.2458, 0.378], ["O", "4v", 0.5, 0.2498, 0.1258]], "relaxed_in": "r²SCAN", "before_relaxation": {"source": "a calculated one from the Materials Project", "space_group": "Pmmm", "cell": {"a": 4.171, "b": 5.901, "c": 11.799}, "sites": [["Ba", "1a", 0, 0, 0], ["Ba", "2r", 0, 0.5, 0.2503], ["Sr", "1c", 0, 0, 0.5], ["Sn", "1f", 0.5, 0.5, 0], ["Sn", "1h", 0.5, 0.5, 0.5], ["Sn", "2s", 0.5, 0, 0.2508], ["O", "1e", 0, 0.5, 0], ["O", "1g", 0, 0.5, 0.5], ["O", "2q", 0, 0, 0.2516], ["O", "4v", 0.5, 0.2474, 0.3766], ["O", "4v", 0.5, 0.2499, 0.1252]]}}, "notes_on_the_results": {"notes": ["A learned potential took the relaxation's first steps, and DFT finished it. Its relaxation looked for no distortion of lower symmetry, except any that an order of spins or orbitals brings. A separate calculation of its harmonic phonons, in the same method, gave an imaginary mode. That may mean that the crystal would distort at 0 K. These values are for the structure as given.", "Through its 12 O, Ba1 shares faces with 6 Ba and 8 Sn, and corners with 10 Ba and 2 Sr. Through its 12 O, Ba2 shares faces with 4 Ba, 2 Sr and 8 Sn, and corners with 8 Ba and 4 Sr. Through its 12 O, Sr shares faces with 4 Ba, 2 Sr and 8 Sn, and corners with 10 Ba and 2 Sr. Through its 6 O, Sn1 shares faces with 8 Ba, and corners with 6 Sn (Sn–O–Sn 180°). Through its 6 O, Sn2 shares faces with 4 Ba and 4 Sr, and corners with 6 Sn (Sn–O–Sn 178 to 180°). Through its 6 O, Sn3 shares faces with 6 Ba and 2 Sr, and corners with 6 Sn (Sn–O–Sn 178 to 180°).", "No moments survive from a start with parallel spins.", "Whether the band gap is direct is left open, since the calculated cell is nearly 4 copies of a smaller one, whose bands it folds together."]}, "run_times": {"relaxation_and_ground_state": ["The learned potential PET-MAD, first guess at the structure, which DFT may not use (20 atoms): 10 s on 4 vCPUs (Intel Xeon).", "r²SCAN single point, 3 runs (20 atoms): from 10 s (24 k-points) to 37 s (32 k-points, spin-polarised) on 4 vCPUs (AMD EPYC), summing to 73 s.", "r²SCAN relaxation (20 atoms, 32 k-points, 4 steps): 26 s on 4 vCPUs (AMD EPYC).", "r²SCAN single point with band energies (20 atoms, 32 k-points, bands at 73 k-points): 13 s on 16 vCPUs (AMD EPYC).", "r²SCAN single point with band energies (20 atoms, 32 k-points, bands at 27 k-points): 19 s on 4 vCPUs (AMD EPYC).", "r²SCAN+SOC single point with band energies (20 atoms, 24 k-points, bands at 13 k-points): 20 s on 16 vCPUs (AMD EPYC).", "Together these used 17 vCPU-minutes."]}}